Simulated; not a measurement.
{"formula": "Y3Pd2Au", "space_group": "P4/mmm", "property": "plasma frequency and Fermi velocity", "method": {"name": "r²SCAN", "program": "The DFT code and BoltzTraP2 26.3.1", "known_error": "In our tests on 28 metals, its plasma frequencies missed the measured ones by 13% in the median and were mostly too high, most of all in the magnets Fe and FeSn, at 1.7 and 2.6 times the measured."}, "notes": ["BoltzTraP2 interpolated the bands from 2464 irreducible k-points. The sums over the Fermi surface are at 300 K, without spin–orbit coupling. The plasma frequency is Drude's, unscreened. All electrons are taken to have one mean free path λ, which isn't calculated. Correlations that make electrons heavier are left out."], "caution": "The crystal's structure or ground state is in some doubt; see the notes after the results.", "values": {"plasma_frequency_eV": 5.43, "rms_fermi_velocity_1e5_m_per_s": 6.47, "resistivity_times_mean_free_path_1e-16_ohm_m2": 11.1, "lowest_plasma_frequency_eV": 4.92, "highest_plasma_frequency_eV": 5.67, "resistivity_times_mean_free_path_along_best_axis_1e-16_ohm_m2": 10.3, "resistivity_times_mean_free_path_along_worst_axis_1e-16_ohm_m2": 13.3}, "structure": {"cell": {"a": 3.523, "c": 10.623}, "sites": [["Y", "1a", 0, 0, 0], ["Y", "2g", 0, 0, 0.3276], ["Pd", "2h", 0.5, 0.5, 0.1633], ["Au", "1d", 0.5, 0.5, 0.5]], "relaxed_in": "r²SCAN", "starting_structure": "a calculated one from the Alexandria database"}, "ground_state": {"method": "r²SCAN", "program": "dft", "energy_above_hull_meV_per_atom": 43, "magnetic_order": "none"}, "notes_on_the_results": {"notes": ["The plasma frequency is 5.67 eV in the ab plane and 4.92 along c, with a root mean square of 5.43. On their own k-mesh, these sums have 0.59 states per eV and atom at the Fermi level.", "The resistivity times λ is 10.3 × 10⁻¹⁶ Ω m² in the ab plane and 13.3 along c, with a harmonic mean of 11.1.", "The remaining notes are on the crystal's structure and ground state.", "Another structure of this formula, one built by analogy with a form of Dy₃NiPd₂, in space group P2_1/m, lies 43 meV per atom below the crystal."]}, "run_times": {"this_property": ["r²SCAN single point with band energies, 2 runs (6 atoms, 324 k-points): 18 s (bands at 72 k-points) and 18 s (bands at 164 k-points) on 4 vCPUs (Intel Xeon).", "r²SCAN single point with band energies, 8 runs (6 atoms, 324 k-points): from 4 s (bands at 320 k-points) to 21 s (bands at 1,232 k-points) on 16 vCPUs, summing to 77 s.", "BoltzTraP2, band interpolation and Boltzmann transport, 5 runs (6 atoms, 6 bands): from 8 s (72 irreducible k-points) to 50 s (2,464 irreducible k-points) on 4 vCPUs (AMD EPYC), summing to 95 s.", "Together these used 29 vCPU-minutes."]}}